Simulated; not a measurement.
{"formula": "Ba3ZnTe2O9", "space_group": "P-3m1", "property": "phonon spectrum", "method": {"name": "harmonic phonons by finite displacements in r²SCAN", "program": "Our DFT code for the forces and phonopy 4.13 for the interpolation, with our own scripts for the force constants and sums", "known_error": "In our tests of r²SCAN, 11 of 136 crystals with a measured structure had an imaginary mode, and in 7 crystals whose lowest mode was at 20i to 73i cm⁻¹, VASP's lay within 9 cm⁻¹ of it."}, "notes": ["The force constants are from frozen waves at 4 distinct wavevectors, on a superlattice that is at least 11 Å across.", "The electrons are smeared by 0.15 eV, which weakens any anomaly that comes from the Fermi surface.", "The zone's boundary is listed only where a wave doubles the cell.", "In a metal an imaginary mode can depend on the functional: in our test on a compound without moments, one of about 70i cm⁻¹ in r²SCAN was a real 75 in PBEsol.", "The k-points can move a metal's low modes far: in our tests a denser mesh raised one by half in one metal, and made a large imaginary one real in another.", "The dispersion's lines are in the reciprocal axes of the conventional cell, and run from Γ up to the wave that doubles the primitive cell. A point with * is interpolated, which is least sure for the lowest branches, and can make a real mode imaginary.", "A negative frequency is an imaginary one.", "The values leave out spin–orbit coupling."], "caution": "Some of these results are doubtful; see the notes after them.", "values": {"has_imaginary_modes": true, "most_imaginary_frequency_cm-1": -692, "most_imaginary_at": "Γ", "highest_frequency_cm-1": 661, "optical_frequencies_at_gamma_cm-1": [-692, 87, 96, 96, 100, 100, 102, 124, 124, 127, 136, 137, 137, 144, 144, 162, 166, 166, 167, 218, 239, 241, 241, 250, 250, 263, 263, 303, 327, 327, 339, 339, 355, 355, 382, 383, 452, 452, 511, 546, 546, 660], "frequencies_at_zone_boundary_cm-1": {"A": [-643, 54, 54, 68, 68, 92, 100, 100, 100, 111, 111, 111, 113, 128, 128, 139, 139, 141, 142, 170, 170, 196, 223, 231, 252, 252, 257, 257, 272, 272, 307, 307, 340, 340, 354, 354, 354, 384, 400, 492, 492, 523, 523, 575, 654], "M": [-249, 59, 76, 80, 80, 88, 89, 91, 103, 105, 110, 125, 131, 137, 145, 151, 157, 160, 168, 170, 188, 198, 214, 230, 230, 236, 250, 262, 289, 299, 302, 315, 323, 323, 332, 340, 381, 396, 400, 443, 495, 514, 524, 545, 654], "L": [-216, 79, 82, 87, 89, 90, 90, 94, 102, 119, 122, 130, 136, 142, 144, 152, 157, 160, 161, 184, 192, 197, 199, 215, 223, 235, 266, 272, 291, 295, 295, 312, 321, 325, 339, 340, 391, 393, 406, 449, 455, 515, 547, 547, 648]}, "dispersion_cm-1": {"(ζ, 0, 0)": {"ζ = 0": [-692, 0, 0, 0, 87, 96, 96, 101, 101, 102, 124, 124, 127, 136, 137, 137, 144, 144, 162, 166, 166, 167, 218, 239, 241, 241, 250, 250, 263, 263, 303, 327, 327, 339, 339, 355, 355, 382, 383, 452, 452, 511, 546, 546, 660], "ζ = 1/4*": [-555, 48, 49, 82, 87, 93, 94, 97, 99, 101, 124, 126, 134, 136, 138, 148, 156, 161, 164, 169, 185, 197, 214, 232, 240, 250, 257, 264, 272, 277, 310, 323, 325, 336, 343, 346, 364, 387, 392, 451, 468, 524, 529, 540, 660], "ζ = 1/2": [-249, 59, 76, 80, 80, 88, 89, 91, 103, 105, 110, 125, 131, 137, 145, 151, 157, 160, 168, 170, 188, 198, 214, 230, 230, 236, 250, 262, 289, 299, 302, 315, 323, 323, 332, 340, 381, 396, 400, 443, 495, 514, 524, 545, 654]}, "(ζ, ζ, 0)": {"ζ = 0": [-692, 0, 0, 0, 87, 96, 96, 101, 101, 102, 124, 124, 127, 136, 137, 137, 144, 144, 162, 166, 166, 167, 218, 239, 241, 241, 250, 250, 263, 263, 303, 327, 327, 339, 339, 355, 355, 382, 383, 452, 452, 511, 546, 546, 660], "ζ = 1/3*": [22, 22, 74, 81, 88, 88, 101, 101, 101, 109, 109, 121, 139, 139, 150, 159, 159, 174, 176, 181, 181, 192, 192, 208, 238, 238, 241, 276, 290, 290, 310, 310, 316, 326, 333, 333, 391, 391, 402, 453, 453, 532, 532, 550, 649], "ζ = 1/2": [-249, 59, 76, 80, 80, 88, 89, 91, 103, 105, 110, 125, 131, 137, 145, 151, 157, 160, 168, 170, 188, 198, 214, 230, 230, 236, 250, 262, 289, 299, 302, 315, 323, 323, 332, 340, 381, 396, 400, 443, 495, 514, 524, 545, 654]}, "(0, 0, ζ)": {"ζ = 0": [-692, 0, 0, 0, 87, 96, 96, 101, 101, 102, 124, 124, 127, 136, 137, 137, 144, 144, 162, 166, 166, 167, 218, 239, 241, 241, 250, 250, 263, 263, 303, 327, 327, 339, 339, 355, 355, 382, 383, 452, 452, 511, 546, 546, 660], "ζ = 1/4*": [-668, 31, 31, 66, 83, 83, 94, 106, 107, 107, 114, 117, 117, 127, 127, 130, 142, 142, 169, 169, 173, 182, 214, 236, 248, 248, 254, 254, 265, 265, 318, 318, 339, 340, 340, 354, 354, 361, 404, 469, 469, 538, 538, 538, 661], "ζ = 1/2": [-643, 54, 54, 68, 68, 92, 100, 100, 100, 111, 111, 111, 113, 128, 128, 139, 139, 141, 142, 170, 170, 196, 223, 231, 252, 252, 257, 257, 272, 272, 307, 307, 340, 340, 354, 354, 354, 384, 400, 492, 492, 523, 523, 575, 654]}}, "density_of_states": {"bin_width_cm-1": 40, "percent_of_modes": [0, 4, 16, 16, 9, 8, 8, 8, 9, 5, 1, 4, 1, 6, 0, 0, 2], "percent_imaginary": 2.2}, "mean_frequency_cm-1": null, "zero_point_energy_meV_per_atom": null, "vibrational_entropy_J_per_K_mol_atoms": null, "isochoric_heat_capacity_J_per_K_mol_atoms": null}, "structure": {"cell": {"a": 5.879, "c": 7.202}, "sites": [["Ba", "1a", 0, 0, 0], ["Ba", "2d", "1/3", "2/3", 0.3355], ["Zn", "1b", 0, 0, 0.5], ["Te", "2d", "1/3", "2/3", 0.8209], ["O", "3e", 0.5, 0, 0], ["O", "6i", 0.1727, 0.8273, 0.6693]], "relaxed_in": "r²SCAN", "starting_structure": "a calculated one from the Alexandria database"}, "ground_state": {"method": "r²SCAN", "program": "our DFT code", "energy_above_hull_meV_per_atom": 88, "magnetic_order": "none"}, "notes_on_the_results": {"notes": ["The imaginary modes weren't calculated again with more k-points, although too few can make one where the bands are steep.", "There are imaginary modes at 4 of the 4 wavevectors that were calculated. The lowest calculated mode is 692i cm⁻¹ at Γ. It has 96% of its kinetic energy on O. O moves furthest. So the crystal, as calculated, would distort at 0 K.", "The sums over the modes don't count as values, since they need every mode to be real. With every imaginary mode, which is 2.2% of all, taken as a real one of the same size, the sums over the zone give a mean frequency of 252 cm⁻¹, a zero-point energy of 47.0 meV per atom, and at 298 K an entropy of 26.4 and a heat capacity of 21.5 J/(K·mol of atoms). The lowest gap in the spectrum runs from 406 to 443 cm⁻¹.", "It's calculated as a metal, without LO–TO splitting, so if the real crystal has a gap, the top of each band of modes may be too low.", "The remaining notes are on the crystal's structure and ground state.", "The ground state's bands, in r²SCAN, touch or overlap only slightly, and that functional can close a real gap."]}, "run_times": {"this_property": ["Our DFT code, r²SCAN single point (15 atoms, 288 k-points): 22 s on 4 vCPUs (AMD EPYC).", "Our DFT code, r²SCAN single point, 52 runs: from 14 s (15 atoms, 288 k-points) to 61 s (30 atoms, 144 k-points) on 16 vCPUs, summing to 32 min.", "phonopy, phonon spectrum and thermal properties from given force constants (15 atoms): 2 s on 4 vCPUs (Intel Xeon).", "phonopy, phonon density of states from given force constants (15 atoms): 1 s on 4 vCPUs (Intel Xeon).", "phonopy, phonon dispersion from given force constants (15 atoms): 1 s on 4 vCPUs (Intel Xeon).", "Together these used 8.4 vCPU-hours."]}}